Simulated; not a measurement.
{"formula": "C7H5BrClNO2", "space_group": "P1", "property": "refractive index and optical absorption", "method": {"name": "r²SCAN+rVV10 by independent particles, moved to HSE06's gap, without excitons, local fields, phonons or spin–orbit coupling", "program": "dft", "known_error": "In our tests on three crystals of molecules or rare-gas atoms the refractive index was 6 to 9% too high, partly because their relaxed cells are denser than the measured ones."}, "notes": ["Local fields, which are strong in a molecule or a molecular ion, would lower the index most along its bonds, and can halve the birefringence, though they hardly changed a carbonate's.", "The onsets rest on HSE06's gap, which is too narrow in such crystals, and leave out excitons, which lower a real edge and so take back much of that error, or reverse it. In our two tests, that gap lay 0.3 and 0.4 eV above the measured edge of absorption.", "Coordinates of k are in the reciprocal axes of the conventional cell.", "The remaining notes are on the crystal's structure and ground state.", "In a crystal of molecules, the gap in r²SCAN+rVV10 was typically 35 to 45% narrower than by G₀W₀ in our tests."], "structure": {"cell": {"a": 3.78, "b": 8.001, "c": 13.94, "alpha": 97.32, "beta": 95.95, "gamma": 99.02}, "sites": [["C", "1a", 0, 0, 0], ["C", "1a", 0.0042, 0.1802, 0.8799], ["C", "1a", 0.092, 0.4577, 0.5247], ["C", "1a", 0.1072, 0.3253, 0.5809], ["C", "1a", 0.2703, 0.6397, 0.5532], ["C", "1a", 0.4049, 0.8788, 0.6752], ["C", "1a", 0.5588, 0.5305, 0.0861], ["C", "1a", 0.6043, 0.6822, 0.1503], ["C", "1a", 0.7296, 0.2468, 0.4013], ["C", "1a", 0.7547, 0.8337, 0.1213], ["C", "1a", 0.7507, 0.1258, 0.4639], ["C", "1a", 0.8045, 0.6719, 0.9693], ["C", "1a", 0.8503, 0.8318, 0.0275], ["C", "1a", 0.9038, 0.4135, 0.4314], ["H", "1a", 0.2975, 0.2012, 0.8867], ["H", "1a", 0.2782, 0.9623, 0.6316], ["H", "1a", 0.3656, 0.9046, 0.7514], ["H", "1a", 0.4383, 0.4088, 0.105], ["H", "1a", 0.6147, -0.0059, 0.444], ["H", "1a", 0.6907, 0.8929, 0.6671], ["H", "1a", 0.7939, 0.954, 0.1695], ["H", "1a", 0.8922, 0.5106, 0.3843], ["H", "1a", 0.8893, 0.1687, 0.8042], ["H", "1a", 0.9165, 0.2844, 0.9245], ["O", "1a", 0.2093, 0.1091, 0.0557], ["O", "1a", 0.2338, 0.7026, 0.6438], ["O", "1a", 0.4232, 0.7209, 0.4971], ["O", "1a", 0.8701, 0.0185, 0.9105], ["N", "1a", 0.6649, 0.5273, 0.9975], ["N", "1a", 0.9437, 0.1661, 0.552], ["Br", "1a", 0.4712, 0.6845, 0.2772], ["Br", "1a", 0.4752, 0.1859, 0.2746], ["Cl", "1a", 0.3681, 0.3631, 0.6937], ["Cl", "1a", 0.9515, 0.6515, 0.8554]], "relaxed_in": "r²SCAN+rVV10", "starting_structure": "a measured one from the Crystallography Open Database"}, "values": {"refractive_index_at_long_wavelengths": 1.77, "electronic_permittivity": 3.15, "refractive_index_at_589_nm": 1.82, "refractive_index_at_589_nm_by_polarisation": {"at 19° from a": 1.61, "at 28° from b": 1.86, "perpendicular to the ab plane": 1.97}, "birefringence_at_long_wavelengths": 0.324, "birefringence_at_589_nm": 0.359, "abbe_number": 24, "onset_of_direct_absorption_at_1_per_μm_eV": 4.4, "onset_above_band_gap_eV": 0.0, "onset_of_direct_absorption_at_10_per_μm_eV": 4.48, "direct_absorption_at_589_nm_per_μm": 0, "efficiency_of_an_ideal_solar_cell_0.5_μm_thick_by_direct_absorption_percent": 0.0}, "ground_state": {"method": "r²SCAN+rVV10", "program": "dft", "energy_above_hull_meV_per_atom": 318, "magnetic_order": "none"}, "notes_on_the_results": {"notes": ["Every transition is moved up by 0.85 eV, which makes the least direct gap 4.40 eV, as in HSE06. That is also its band gap.", "The transition across r²SCAN+rVV10's least direct gap, at the zone-boundary point k = (0.5, 0, −0.5), is weak: its Kane energy 2|p|²/m is 0.44 eV, as a mean over polarisations. The first transition at that point whose mean Kane energy is 1 eV or more lies 0.56 eV higher. But absorption is strong just above that gap, so the transition across the least direct gap doesn't describe the edge.", "Some polarisation reaches 1 per μm at 4.40 eV, and at 4.65 eV all of them do, a spread of 0.25 eV. The first polarisation lies nearly perpendicular to the ac plane and the last at 9° from a, 87° apart.", "Up to 11 eV, the mean ε₂, smoothed by 0.1 eV, has 5 peaks, of which the lowest in energy and the most prominent are 1.9 at 4.7 eV, 5.0 at 5.2 eV, 2.6 at 6.5 eV and 1.8 at 7.9 eV.", "The remaining notes are on the crystal's structure and ground state.", "Its volume ends 7% smaller than in the measured structure from which it began. The calculation leaves out thermal and zero-point expansion."]}, "run_times": {"this_property": ["HSE06 single point with band energies (34 atoms, 18 k-points, bands at 6 k-points): 34 s on 16 vCPUs (AMD EPYC).", "r²SCAN+rVV10 single point with independent-particle optics (34 atoms, 42 k-points, 157 bands, k·p interpolation between the k-points): 37 s on 16 vCPUs (AMD EPYC).", "r²SCAN+rVV10 single point with independent-particle optics (34 atoms, 42 k-points, 1 k-point for the optics, 56 empty bands): 35 s on 16 vCPUs (AMD EPYC).", "Together these used 28 vCPU-minutes."]}}